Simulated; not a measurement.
{"formula": "KEuPS4", "space_group": "Pnma", "property": "infrared spectrum", "method": {"name": "r²SCAN+rVV10, from the harmonic vibrations at Γ and the Born charges, with those charges from Berry phases, and with the electronic permittivity in HSE06", "program": "dft", "known_error": "In our tests of r²SCAN on 200 measured infrared and Raman lines of 41 crystals, half of the frequencies were within 1.6% and nine in ten within 7%, soft ones worst, but no intensity was compared with a measurement; none of those tests was on a magnet."}, "notes": ["In our tests HSE06's electronic permittivity was 5% below the measured one in MnO, but 20 and 51% above it in two compounds of Eu.", "By symmetry, the optical modes are 13Ag + 8B1g + 13B2g + 8B3g, seen in Raman spectra alone; 12B1u + 7B2u + 12B3u, seen in infrared spectra alone; and 8Au, seen in neither.", "Only a few kinds of bond are examined in naming a mode's motion, so it may also stretch others.", "The lines are at their harmonic, transverse frequencies, and a negative one is imaginary. Stability away from Γ wasn't calculated. Intensities are areas, averaged over directions and for a mole of the formula as it's written. A relative one has the largest as 100, and is null where symmetry forbids the line. Brackets give the direction of the field that is absorbed. Only the main shares of the kinetic energy are given.", "The remaining notes are on the crystal's structure and ground state.", "r²SCAN can make the volume of a compound of divalent Eu 5% too small.", "r²SCAN puts europium's filled 4f states too high, so the real gap may be much wider than r²SCAN's.", "r²SCAN+rVV10 can choose the wrong magnetic order, or give one to a crystal that really has none."], "caution": "Some of these results are doubtful; see the notes after them.", "structure": {"cell": {"a": 16.644, "b": 6.581, "c": 6.42}, "sites": [["K", "4c", 0.2115, 0.25, 0.0181], ["Eu", "4c", 0.4782, 0.25, 0.205], ["P", "4c", 0.4022, 0.25, 0.719], ["S", "4c", 0.0232, 0.25, 0.8465], ["S", "4c", 0.3319, 0.25, 0.4606], ["S", "8d", 0.1212, 0.5012, 0.4002]], "relaxed_in": "r²SCAN+rVV10", "starting_structure": "a measured one from the Crystallography Open Database"}, "values": {"infrared_active_lines": 31, "strongest_line_cm-1": 557, "its_intensity_km_per_mol": 501, "total_intensity_km_per_mol": 1787, "highest_polar_longitudinal_frequency_cm-1": 599, "lines": [{"frequency_cm-1": -11, "symmetry": "B2u (∥ b)", "relative_intensity": 13, "raman_active": false, "kinetic_energy": "S 64%, Eu 31%", "motion": "stretches Eu–S"}, {"frequency_cm-1": -7, "symmetry": "Au", "relative_intensity": null, "raman_active": false, "kinetic_energy": "S 51%, Eu 46%", "motion": "stretches Eu–S"}, {"frequency_cm-1": 12, "symmetry": "B3u (∥ a)", "relative_intensity": 0, "raman_active": false, "kinetic_energy": "Eu 47%, S 39%"}, {"frequency_cm-1": 31, "symmetry": "Au", "relative_intensity": null, "raman_active": false, "kinetic_energy": "S 49%, Eu 37%", "motion": "shifts PS₄ groups"}, {"frequency_cm-1": 48, "symmetry": "B1g", "relative_intensity": null, "raman_active": true, "kinetic_energy": "Eu 81%, S 18%", "motion": "stretches Eu–S"}, {"frequency_cm-1": 49, "symmetry": "B3g", "relative_intensity": null, "raman_active": true, "kinetic_energy": "Eu 76%, S 20%", "motion": "stretches Eu–S"}, {"frequency_cm-1": 49, "symmetry": "B1u (∥ c)", "relative_intensity": 0, "raman_active": false, "kinetic_energy": "Eu 58%, S 28%"}, {"frequency_cm-1": 52, "symmetry": "Ag", "relative_intensity": null, "raman_active": true, "kinetic_energy": "K 69%, Eu 16%"}, {"frequency_cm-1": 54, "symmetry": "B2g", "relative_intensity": null, "raman_active": true, "kinetic_energy": "Eu 40%, K 28%, S 28%"}, {"frequency_cm-1": 64, "symmetry": "B1u (∥ c)", "relative_intensity": 3, "raman_active": false, "kinetic_energy": "K 80%"}, {"frequency_cm-1": 66, "symmetry": "B3g", "relative_intensity": null, "raman_active": true, "kinetic_energy": "K 53%, S 33%"}, {"frequency_cm-1": 70, "symmetry": "Ag", "relative_intensity": null, "raman_active": true, "kinetic_energy": "Eu 59%, K 22%, S 17%"}, {"frequency_cm-1": 74, "symmetry": "B3u (∥ a)", "relative_intensity": 2, "raman_active": false, "kinetic_energy": "K 92%"}, {"frequency_cm-1": 75, "symmetry": "B2g", "relative_intensity": null, "raman_active": true, "kinetic_energy": "Eu 65%, S 17%"}, {"frequency_cm-1": 76, "symmetry": "Ag", "relative_intensity": null, "raman_active": true, "kinetic_energy": "Eu 67%, S 20%"}, {"frequency_cm-1": 78, "symmetry": "B1g", "relative_intensity": null, "raman_active": true, "kinetic_energy": "S 51%, K 41%"}, {"frequency_cm-1": 80, "symmetry": "B2u (∥ b)", "relative_intensity": 4, "raman_active": false, "kinetic_energy": "K 64%, S 26%"}, {"frequency_cm-1": 80, "symmetry": "B2g", "relative_intensity": null, "raman_active": true, "kinetic_energy": "K 58%, Eu 36%"}, {"frequency_cm-1": 89, "symmetry": "Au", "relative_intensity": null, "raman_active": false, "kinetic_energy": "K 53%, S 46%"}, {"frequency_cm-1": 102, "symmetry": "Ag", "relative_intensity": null, "raman_active": true, "kinetic_energy": "K 64%, S 17%"}, {"frequency_cm-1": 103, "symmetry": "B2g", "relative_intensity": null, "raman_active": true, "kinetic_energy": "S 46%, K 31%, P 16%", "motion": "shifts PS₄ groups"}, {"frequency_cm-1": 104, "symmetry": "B3g", "relative_intensity": null, "raman_active": true, "kinetic_energy": "S 58%, K 34%"}, {"frequency_cm-1": 111, "symmetry": "B1g", "relative_intensity": null, "raman_active": true, "kinetic_energy": "K 52%, S 39%"}, {"frequency_cm-1": 111, "symmetry": "B2u (∥ b)", "relative_intensity": 0, "raman_active": false, "kinetic_energy": "S 83%, K 15%", "motion": "turns PS₄ groups"}, {"frequency_cm-1": 111, "symmetry": "Au", "relative_intensity": null, "raman_active": false, "kinetic_energy": "S 60%, K 39%", "motion": "turns PS₄ groups"}, {"frequency_cm-1": 112, "symmetry": "B1u (∥ c)", "relative_intensity": 0, "raman_active": false, "kinetic_energy": "K 86%"}, {"frequency_cm-1": 117, "symmetry": "B3u (∥ a)", "relative_intensity": 6, "raman_active": false, "kinetic_energy": "K 65%, Eu 20%"}, {"frequency_cm-1": 118, "symmetry": "B1g", "relative_intensity": null, "raman_active": true, "kinetic_energy": "S 79%", "motion": "turns PS₄ groups"}, {"frequency_cm-1": 119, "symmetry": "B3g", "relative_intensity": null, "raman_active": true, "kinetic_energy": "S 85%", "motion": "turns PS₄ groups"}, {"frequency_cm-1": 128, "symmetry": "B2g", "relative_intensity": null, "raman_active": true, "kinetic_energy": "S 50%, Eu 33%", "motion": "stretches Eu–S"}, {"frequency_cm-1": 128, "symmetry": "B3u (∥ a)", "relative_intensity": 0, "raman_active": false, "kinetic_energy": "Eu 47%, S 40%", "motion": "stretches Eu–S"}, {"frequency_cm-1": 130, "symmetry": "B1u (∥ c)", "relative_intensity": 27, "raman_active": false, "kinetic_energy": "S 40%, Eu 38%", "motion": "stretches Eu–S"}, {"frequency_cm-1": 132, "symmetry": "Ag", "relative_intensity": null, "raman_active": true, "kinetic_energy": "S 55%, K 26%, P 18%", "motion": "shifts PS₄ groups"}, {"frequency_cm-1": 135, "symmetry": "Ag", "relative_intensity": null, "raman_active": true, "kinetic_energy": "S 54%, Eu 28%", "motion": "stretches Eu–S"}, {"frequency_cm-1": 137, "symmetry": "B1g", "relative_intensity": null, "raman_active": true, "kinetic_energy": "S 94%", "motion": "turns PS₄ groups"}, {"frequency_cm-1": 140, "symmetry": "Au", "relative_intensity": null, "raman_active": false, "kinetic_energy": "S 76%, Eu 17%", "motion": "stretches Eu–S"}, {"frequency_cm-1": 140, "symmetry": "B3u (∥ a)", "relative_intensity": 17, "raman_active": false, "kinetic_energy": "S 38%, Eu 31%, P 17%", "motion": "stretches Eu–S"}, {"frequency_cm-1": 141, "symmetry": "B3g", "relative_intensity": null, "raman_active": true, "kinetic_energy": "S 84%", "motion": "turns PS₄ groups"}, {"frequency_cm-1": 143, "symmetry": "B2u (∥ b)", "relative_intensity": 12, "raman_active": false, "kinetic_energy": "S 70%", "motion": "stretches Eu–S"}, {"frequency_cm-1": 145, "symmetry": "B1u (∥ c)", "relative_intensity": 0, "raman_active": false, "kinetic_energy": "S 85%", "motion": "turns PS₄ groups"}, {"frequency_cm-1": 152, "symmetry": "B2g", "relative_intensity": null, "raman_active": true, "kinetic_energy": "K 61%, S 27%"}, {"frequency_cm-1": 153, "symmetry": "B3u (∥ a)", "relative_intensity": 0, "raman_active": false, "kinetic_energy": "S 87%", "motion": "turns PS₄ groups"}, {"frequency_cm-1": 153, "symmetry": "B1u (∥ c)", "relative_intensity": 0, "raman_active": false, "kinetic_energy": "S 54%, Eu 28%, P 17%", "motion": "stretches Eu–S"}, {"frequency_cm-1": 159, "symmetry": "Ag", "relative_intensity": null, "raman_active": true, "kinetic_energy": "S 81%", "motion": "turns PS₄ groups"}, {"frequency_cm-1": 161, "symmetry": "B2g", "relative_intensity": null, "raman_active": true, "kinetic_energy": "S 83%", "motion": "turns PS₄ groups"}, {"frequency_cm-1": 199, "symmetry": "B2u (∥ b)", "relative_intensity": 0, "raman_active": false, "kinetic_energy": "S 100%", "motion": "bends PS₄ groups"}, {"frequency_cm-1": 201, "symmetry": "Au", "relative_intensity": null, "raman_active": false, "kinetic_energy": "S 97%", "motion": "bends PS₄ groups"}, {"frequency_cm-1": 208, "symmetry": "B3g", "relative_intensity": null, "raman_active": true, "kinetic_energy": "S 98%", "motion": "bends PS₄ groups"}, {"frequency_cm-1": 209, "symmetry": "B1g", "relative_intensity": null, "raman_active": true, "kinetic_energy": "S 96%", "motion": "bends PS₄ groups"}, {"frequency_cm-1": 219, "symmetry": "Ag", "relative_intensity": null, "raman_active": true, "kinetic_energy": "S 94%", "motion": "bends PS₄ groups"}, {"frequency_cm-1": 219, "symmetry": "B3u (∥ a)", "relative_intensity": 0, "raman_active": false, "kinetic_energy": "S 98%", "motion": "bends PS₄ groups"}, {"frequency_cm-1": 219, "symmetry": "B2g", "relative_intensity": null, "raman_active": true, "kinetic_energy": "S 95%", "motion": "bends PS₄ groups"}, {"frequency_cm-1": 220, "symmetry": "B1u (∥ c)", "relative_intensity": 2, "raman_active": false, "kinetic_energy": "S 97%", "motion": "bends PS₄ groups"}, {"frequency_cm-1": 247, "symmetry": "B1g", "relative_intensity": null, "raman_active": true, "kinetic_energy": "S 84%, P 16%", "motion": "bends PS₄ groups"}, {"frequency_cm-1": 248, "symmetry": "Au", "relative_intensity": null, "raman_active": false, "kinetic_energy": "S 82%, P 18%", "motion": "bends PS₄ groups"}, {"frequency_cm-1": 248, "symmetry": "B3g", "relative_intensity": null, "raman_active": true, "kinetic_energy": "S 84%, P 15%", "motion": "bends PS₄ groups"}, {"frequency_cm-1": 249, "symmetry": "B2u (∥ b)", "relative_intensity": 5, "raman_active": false, "kinetic_energy": "S 83%, P 17%", "motion": "bends PS₄ groups"}, {"frequency_cm-1": 269, "symmetry": "B1u (∥ c)", "relative_intensity": 6, "raman_active": false, "kinetic_energy": "S 86%", "motion": "bends PS₄ groups"}, {"frequency_cm-1": 269, "symmetry": "Ag", "relative_intensity": null, "raman_active": true, "kinetic_energy": "S 86%", "motion": "bends PS₄ groups"}, {"frequency_cm-1": 270, "symmetry": "B3u (∥ a)", "relative_intensity": 0, "raman_active": false, "kinetic_energy": "S 86%", "motion": "bends PS₄ groups"}, {"frequency_cm-1": 271, "symmetry": "B2g", "relative_intensity": null, "raman_active": true, "kinetic_energy": "S 86%", "motion": "bends PS₄ groups"}, {"frequency_cm-1": 284, "symmetry": "Ag", "relative_intensity": null, "raman_active": true, "kinetic_energy": "S 89%", "motion": "bends PS₄ groups"}, {"frequency_cm-1": 285, "symmetry": "B2g", "relative_intensity": null, "raman_active": true, "kinetic_energy": "S 89%", "motion": "bends PS₄ groups"}, {"frequency_cm-1": 287, "symmetry": "B3u (∥ a)", "relative_intensity": 0, "raman_active": false, "kinetic_energy": "S 87%", "motion": "bends PS₄ groups"}, {"frequency_cm-1": 287, "symmetry": "B1u (∥ c)", "relative_intensity": 3, "raman_active": false, "kinetic_energy": "S 87%", "motion": "bends PS₄ groups"}, {"frequency_cm-1": 418, "symmetry": "B3u (∥ a)", "relative_intensity": 0, "raman_active": false, "kinetic_energy": "S 100%", "motion": "stretches P–S symmetrically"}, {"frequency_cm-1": 419, "symmetry": "B1u (∥ c)", "relative_intensity": 1, "raman_active": false, "kinetic_energy": "S 100%", "motion": "stretches P–S symmetrically"}, {"frequency_cm-1": 421, "symmetry": "B2g", "relative_intensity": null, "raman_active": true, "kinetic_energy": "S 100%", "motion": "stretches P–S symmetrically"}, {"frequency_cm-1": 422, "symmetry": "Ag", "relative_intensity": null, "raman_active": true, "kinetic_energy": "S 100%", "motion": "stretches P–S symmetrically"}, {"frequency_cm-1": 542, "symmetry": "Ag", "relative_intensity": null, "raman_active": true, "kinetic_energy": "P 63%, S 37%", "motion": "stretches P–S antisymmetrically"}, {"frequency_cm-1": 542, "symmetry": "B1g", "relative_intensity": null, "raman_active": true, "kinetic_energy": "P 61%, S 39%", "motion": "stretches P–S antisymmetrically"}, {"frequency_cm-1": 543, "symmetry": "B2g", "relative_intensity": null, "raman_active": true, "kinetic_energy": "P 63%, S 37%", "motion": "stretches P–S antisymmetrically"}, {"frequency_cm-1": 543, "symmetry": "Au", "relative_intensity": null, "raman_active": false, "kinetic_energy": "P 61%, S 39%", "motion": "stretches P–S antisymmetrically"}, {"frequency_cm-1": 543, "symmetry": "B3g", "relative_intensity": null, "raman_active": true, "kinetic_energy": "P 61%, S 39%", "motion": "stretches P–S antisymmetrically"}, {"frequency_cm-1": 545, "symmetry": "B2u (∥ b)", "relative_intensity": 83, "raman_active": false, "kinetic_energy": "P 62%, S 38%", "motion": "stretches P–S antisymmetrically"}, {"frequency_cm-1": 556, "symmetry": "B3u (∥ a)", "relative_intensity": 31, "raman_active": false, "kinetic_energy": "P 62%, S 38%", "motion": "stretches P–S antisymmetrically"}, {"frequency_cm-1": 557, "symmetry": "B1u (∥ c)", "relative_intensity": 100, "raman_active": false, "kinetic_energy": "P 62%, S 38%", "motion": "stretches P–S antisymmetrically"}, {"frequency_cm-1": 565, "symmetry": "Ag", "relative_intensity": null, "raman_active": true, "kinetic_energy": "P 63%, S 37%", "motion": "stretches P–S antisymmetrically"}, {"frequency_cm-1": 577, "symmetry": "B3u (∥ a)", "relative_intensity": 18, "raman_active": false, "kinetic_energy": "P 64%, S 36%", "motion": "stretches P–S antisymmetrically"}, {"frequency_cm-1": 578, "symmetry": "B1u (∥ c)", "relative_intensity": 19, "raman_active": false, "kinetic_energy": "P 62%, S 38%", "motion": "stretches P–S antisymmetrically"}, {"frequency_cm-1": 579, "symmetry": "B2g", "relative_intensity": null, "raman_active": true, "kinetic_energy": "P 64%, S 36%", "motion": "stretches P–S antisymmetrically"}]}, "ground_state": {"method": "r²SCAN+rVV10", "program": "dft", "energy_above_hull_meV_per_atom": 0, "magnetic_order": "ferromagnetic", "kind_of_order_is_decided_in_this_method": false}, "notes_on_the_results": {"notes": ["Those differ slightly, which adds to the error of any difference between the runs, and can by itself fail a check.", "The second strongest line, at 545 cm⁻¹, is 83% as strong as the strongest, so a small error could make them change places.", "The Born charges, as means over directions and each element's atoms, are 1.35 for K, 2.05 for Eu, 2.50 for P and −1.48 for S. A line's dipole needn't follow from the mean Born charges, since their principal values run from 1.15 to 1.71 for K, from 1.27 to 2.55 for Eu, from 1.67 to 3.30 for P and from −2.69 to −0.85 for S.", "The lowest vibration at Γ, at 11i cm⁻¹, is too near zero to tell whether the crystal would distort.", "The remaining notes are on the crystal's structure and ground state.", "The magnetic order is undecided, since the lowest states are too close to rank with confidence."]}, "run_times": {"this_property": ["r²SCAN+rVV10 finite-difference Γ-point phonons with their ground state (28 atoms, 60 k-points, spin-polarised): 33 min on 16 vCPUs (Intel Xeon).", "r²SCAN+rVV10 single point with Berry-phase polarisation, 27 runs (28 atoms, 108 k-points, spin-polarised): 47 s to 4.1 min each on 16 vCPUs, summing to 74 min.", "HSE06 single point (28 atoms, 12 k-points, spin-polarised): 2.6 min on 16 vCPUs (Intel Xeon).", "HSE06 DFPT permittivity and Born charges with their ground state (28 atoms, 12 k-points, spin-polarised): 77 min on 32 vCPUs (Intel Xeon).", "r²SCAN+rVV10 finite-difference Γ-point phonons with their ground state (28 atoms, 240 k-points, spin-polarised): 3.3 h on 16 vCPUs (Intel Xeon).", "Together these used 124 vCPU-hours."]}}